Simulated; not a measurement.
{"formula": "Ag3In(AsO4)2", "space_group": "C2/m", "property": "band gap under pressure", "method": {"name": "r²SCAN, from cells of slightly less and more volume with the shape and atoms relaxed, at 0 K", "program": "dft", "known_error": "In our tests of r²SCAN on nine mostly stiff crystals without moments, the gap's dE/d ln V was on average 1.0 eV from the measured one and its dE/dP 7 meV per GPa, though a soft crystal's error per GPa can be many times that."}, "notes": ["The remaining notes are on the crystal's structure and ground state.", "r²SCAN puts Cu's and Ag's filled d levels too high, so such a compound's gap is typically 0.8 to 1.5 eV too narrow, and can close."], "caution": "Some of these results are doubtful; see the notes after them.", "structure": {"cell": {"a": 9.048, "b": 5.743, "c": 7.259, "beta": 92.7}, "sites": [["Ag", "2a", 0, 0, 0], ["Ag", "4i", 0.3215, 0, 0.8123], ["In", "2c", 0, 0, 0.5], ["As", "4i", 0.3443, 0, 0.2963], ["O", "4i", 0.2388, 0, 0.4816], ["O", "4i", 0.2386, 0, 0.1002], ["O", "8j", 0.0391, 0.2657, 0.7072]], "relaxed_in": "r²SCAN", "starting_structure": "a calculated one, made by putting other elements into a structure from the Materials Project or the Crystallography Open Database and relaxing it with the learned potential PET-OMat"}, "values": {"gap_slope_with_pressure_meV_per_GPa": 6.0, "gap_slope_with_log_volume_eV": -0.58, "least_direct_gap_slope_with_log_volume_eV": -0.84, "hydrostatic_bulk_modulus_GPa": 96.1}, "ground_state": {"method": "r²SCAN", "program": "dft", "energy_above_hull_meV_per_atom": 10, "band_gap_eV": 0.84, "magnetic_order": "none"}, "notes_on_the_results": {"notes": ["With 2% less and more volume (steps of 0.02 in ln V), and the shape and atoms relaxed, the pressure changes by +2.00 and −1.84 GPa, which is a bulk modulus of 96.1 GPa. Each 1% of volume changes a by 0.32%, b by 0.39% and c by 0.31%, and the angles too.", "The r²SCAN gap changes by +14 meV when squeezed and by −9 meV when stretched, so dE/d ln V is −0.58 eV and dE/dP is 6.0 meV per GPa.", "The least direct gap changes by +19 meV when squeezed and by −14 meV when stretched, so its dE/d ln V is −0.84 eV and its dE/dP is 8.8 meV per GPa.", "A slope of under 1 eV in the volume is within the method's error, so even its sign is unsure."]}, "run_times": {"this_property": ["r²SCAN relaxation in a fixed cell, 9 runs (14 atoms, 200 k-points): from 14 s (2 steps) to 26 s (6 steps) on 16 vCPUs (AMD EPYC), summing to 2.9 min.", "r²SCAN single point with band energies, 3 runs (14 atoms, bands at 56 k-points): from 9 s (144 k-points) to 11 s (147 k-points) on 16 vCPUs (AMD EPYC), summing to 30 s.", "Together these used 54 vCPU-minutes."]}}